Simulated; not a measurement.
{"formula": "ScCo6Ge6", "space_group": "P-62m", "property": "surface energy and work function", "of": {"face": "(1 0 -1 1)", "terminations": ["half a plane of Sc, with Ge at 0.63 Å beneath it as cut", "half a plane of Sc, with Ge at 0.63 Å beneath it as cut"]}, "method": {"name": "r²SCAN on a slab", "program": "dft", "known_error": "In our r²SCAN tests on four faces of Fe and Ni, work functions were 0.25 to 1.0 eV too low, and Fe's mean surface energy matched measurement; other magnets' are untested."}, "notes": ["The slab was started in the crystal's magnetic order, and no other was tried at the face.", "The surface stress is rough: in our test on one face of a metal, it went from 0.8 to 1.9 N/m with the mesh and the thickness.", "The moments are sizes, for each element's outermost atoms, however deep those lie. Each is within a sphere whose radius is about 0.4 of its atom's shortest bond, so a change in that bond at the face changes the value by that alone.", "The cut leaves half of one plane on each side, and a face that ends in a whole plane can have very different values.", "The cut breaks 22.6 Co–Ge (2.40 to 2.72 Å), 13.6 Sc–Co (3.05 to 3.26 Å), 9.1 Co–Co (2.51 Å) and 9.1 Sc–Ge (2.62 to 2.89 Å) bonds per nm², for the two new faces together.", "The slab's two sides end in the same planes, but their atoms may lie differently, so its energy and stress are their means, and any pair of numbers has one for each.", "The slab is bare and stoichiometric. A learned potential (PET-OMat) chose its cut and starting positions, from which r²SCAN relaxed it, with its middle held. A reconstruction may have been missed, and no other thickness was tried.", "The remaining notes are on the crystal's structure and ground state.", "r²SCAN puts the magnetic metals Cr, Fe and Co too low in energy beside many of their compounds, so one that has been made can seem unstable, most of all where that element is among its competing phases."], "caution": "The crystal's structure or ground state is in some doubt; see the notes after the results.", "values": {"mean_surface_energy_J_per_m2": 1.58, "work_function_eV": [4.1, 4.12], "mean_tensile_surface_stress_averaged_over_directions_N_per_m": 1.4, "outer_atoms_move_out_from_slab_middle_A": [{"Sc": -0.19}, {"Sc": -0.19}], "moment_within_spheres_of_topmost_atoms_μB": [{"Co": 1.45}, {"Co": 1.45}], "their_moment_within_spheres_in_the_crystal_μB": [{"Co": 0.34}, {"Co": 0.06}]}, "structure": {"cell": {"a": 5.004, "c": 7.693}, "sites": [["Sc", "1a", 0, 0, 0], ["Co", "6i", 0.4746, 0, 0.2495], ["Ge", "2c", "1/3", "2/3", 0], ["Ge", "2d", "1/3", "2/3", 0.5], ["Ge", "2e", 0, 0, 0.3407]], "relaxed_in": "r²SCAN", "starting_structure": "a calculated one from the Materials Project", "slab": {"atoms": 78, "thickness_A": 11.3, "surface_cell": {"a": 9.18, "b": 10.01, "gamma": 74.2}}}, "ground_state": {"method": "r²SCAN", "program": "dft", "energy_above_hull_meV_per_atom": 31, "magnetic_order": "antiferromagnetic"}, "notes_on_the_results": {"notes": ["Another cut of this face gives 1.6 J/m², as the mean of its two sides.", "The remaining notes are on the crystal's structure and ground state.", "The crystal's relaxation began in space group P6/mmm with 13 atoms in the primitive cell, and didn't keep that symmetry.", "DFT often gives a metal weak moments that the real one lacks, so this one's may not be real."]}, "run_times": {"this_property": ["The learned potential PET-OMat, first guess at the structure, which DFT may not use (26 atoms): 9 s on 4 vCPUs (AMD EPYC).", "The learned potential PET-OMat, screening and relaxations of candidate slabs, 3 runs (at most 96 atoms): from 54 s (1 face) to 3.0 min (6 faces) on 16 vCPUs (AMD EPYC), summing to 5.3 min.", "r²SCAN relaxation in a fixed cell, 5 runs (spin-polarised, cell with vacuum): from 7.2 min (52 atoms, 40 k-points, 9 steps) to 18 min (52 atoms, 40 k-points, 7 steps) on 16 vCPUs (AMD EPYC), summing to 68 min.", "r²SCAN single point, 8 runs (spin-polarised): from 4.6 min (52 atoms, 77 k-points, cell with vacuum) to 20 min (78 atoms, 36 k-points, cell with vacuum) on 16 vCPUs (AMD EPYC), summing to 83 min.", "Together these used 42 vCPU-hours.", "These runs were for 5 cuts of its faces together."]}}